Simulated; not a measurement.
{"formula": "TlLaI", "space_group": "R-3m", "property": "effective masses", "method": {"name": "r²SCAN+rVV10 without spin–orbit coupling or phonons, as the bare bands' conductivity masses, averaged over each edge's carriers at 300 K", "program": "The DFT code and BoltzTraP2 26.3.1", "known_error": "In our tests against HSE06 with spin–orbit coupling, r²SCAN's mean masses were 8% off for the electrons of 12 semiconductors and 13% off for the holes of nine, which were mostly too light."}, "notes": ["A carrier's mass is the harmonic mean over directions.", "The distance to the next band is the least at one k-point, among the states within 0.1 eV of the edge.", "Spin–orbit coupling on its heavy atoms can change the masses markedly.", "Coordinates of k are in the reciprocal axes of the conventional cell.", "The remaining notes are on the crystal's structure and ground state.", "With spin–orbit coupling a gap in r²SCAN+rVV10 is usually too narrow, so it needn't be nearer the real one than the gap without."], "caution": "The crystal's structure or ground state is in some doubt; see the notes after the results.", "structure": {"cell": {"a": 4.712, "c": 34.627}, "sites": [["Tl", "6c", 0, 0, 0.1506], ["La", "6c", 0, 0, 0.4362], ["I", "6c", 0, 0, 0.2858]], "relaxed_in": "r²SCAN+rVV10", "starting_structure": "a calculated one from the Alexandria database"}, "values": {"electron_mass_mₑ": 0.67, "electron_masses_by_direction_mₑ": {"in the ab plane": 0.65, "along c": 0.71}, "electron_density_of_states_mass_mₑ": 1.7, "effective_density_of_conduction_states_at_300_K_per_cm3": 5.4e+19, "conduction_bottom_at": "zone-boundary point k = (0, 0.5, 1)", "distance_to_the_next_conduction_band_eV": 0.76, "hole_mass_mₑ": 0.78, "hole_masses_by_direction_mₑ": {"in the ab plane": 0.56, "along c": 4.0}, "hole_density_of_states_mass_mₑ": 0.81, "effective_density_of_valence_states_at_300_K_per_cm3": 1.8e+19, "valence_top_at": "zone-boundary point k = (0, 0, 1.5)", "distance_to_the_next_valence_band_eV": 0.31}, "ground_state": {"method": "r²SCAN+rVV10", "program": "dft", "energy_above_hull_meV_per_atom": 0, "magnetic_order": "none"}, "notes_on_the_results": {"notes": ["The remaining notes are on the crystal's structure and ground state.", "In r²SCAN+rVV10, a gap as narrow as this crystal's is often half the real one, or less."]}, "run_times": {"this_property": ["r²SCAN+rVV10 single point with band energies (6 atoms, 121 k-points, bands at 42 k-points): 21 s on 4 vCPUs (Intel Xeon).", "r²SCAN+rVV10 single point with band energies, 4 runs (6 atoms, 121 k-points): from 11 s (bands at 257 k-points) to 27 s (bands at 320 k-points) on 16 vCPUs (Intel Xeon), summing to 67 s.", "BoltzTraP2, band interpolation and Boltzmann transport (6 atoms, 4 bands, 457 irreducible k-points): 4 s on 4 vCPUs (AMD EPYC).", "Together these used 20 vCPU-minutes."]}}